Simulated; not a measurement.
{"formula": "Ba3SrS4", "space_group": "Cmmm", "property": "relaxed structure and formation energy", "method": {"name": "r²SCAN+rVV10", "program": "dft", "known_error": "On compounds with a large volume per atom in our tests, it missed measured formation enthalpies by 0.06 eV per atom and volumes by 1.7% on average. Its competing phases and elements may have used any of our builds. Put on one zero, their energies agreed within 0.13 meV per atom in nine of ten, but about one magnetic run in fifty ended in another state."}, "notes": ["A learned potential took the relaxation's first steps, and DFT finished it. No distortion of lower symmetry was looked for, except any that an order of spins or orbitals brings, so the crystal may be unstable against one.", "The hull is built from a list of measured and predicted phases of these elements, in the same method. Most of those were relaxed by a learned potential and then loosely by DFT, which in a few left the potential's cell as it was.", "A label such as Ba1 counts that element's sites, in the structure's order.", "The formation energy is relative to bcc Ba, fcc Sr (ferromagnetic in r²SCAN+rVV10, unlike the real metal; the moments lower that metal by about 8 meV per Sr atom) and orthorhombic S₈.", "Our list of phases has no other structure of this formula, so none was compared.", "The gap in r²SCAN+rVV10 is typically 20 to 30% too narrow, by our tests."], "values": {"formation_energy_eV_per_atom": -2.444, "energy_above_hull_meV_per_atom": 15, "cohesive_energy_eV_per_atom": 5.06, "band_gap_eV": 2.52, "gap_is_direct": false, "least_direct_gap_eV": 2.53, "density_g_per_cm3": 4.16, "volume_Å3_per_atom": 31.29, "magnetic_order": "none", "dimensions_of_bonding": 3, "is_polar": false, "nearest_neighbours_Å": {"Sr–S": 3.09, "Ba–S": 3.15}, "neighbours": {"Ba1": "6 S at 3.21 Å [BaS₆ octahedron]", "Ba2": "6 S at 3.15 Å [BaS₆ octahedron]", "Sr": "6 S at 3.09 Å [SrS₆ octahedron]", "S1": "2 Sr at 3.09 Å and 4 Ba (2 at 3.15 and 2 at 3.21 Å)", "S2": "1 Sr at 3.09 Å and 5 Ba (4 at 3.15 and 1 at 3.21 Å)"}, "lowest_mixture_of_other_formulas": [{"formula": "BaS", "space_group": "Fm-3m", "share_of_atoms": 0.75, "formation_energy_eV_per_atom": -2.448, "structure_is_from": "the Materials Project"}, {"formula": "SrS", "space_group": "Fm-3m", "share_of_atoms": 0.25, "formation_energy_eV_per_atom": -2.489, "structure_is_from": "the Materials Project"}], "energy_above_that_mixture_meV_per_atom": 15}, "structure": {"cell": {"a": 8.916, "b": 12.602, "c": 4.456}, "sites": [["Ba", "2a", 0, 0, 0], ["Ba", "4f", 0.25, 0.25, 0.5], ["Sr", "2b", 0.5, 0, 0], ["S", "4h", 0.2591, 0, 0.5], ["S", "4i", 0, 0.255, 0]], "relaxed_in": "r²SCAN+rVV10", "before_relaxation": {"source": "a calculated one from the Alexandria database", "space_group": "Cmmm", "cell": {"a": 9.006, "b": 12.729, "c": 4.499}, "sites": [["Ba", "2a", 0, 0, 0], ["Ba", "4f", 0.25, 0.25, 0.5], ["Sr", "2b", 0.5, 0, 0], ["S", "4h", 0.2592, 0, 0.5], ["S", "4i", 0, 0.255, 0]]}}, "notes_on_the_results": {"notes": ["Through its 6 S, Ba1 shares edges with 10 Ba and 2 Sr, and corners with 6 Sr. Through its 6 S, Ba2 shares edges with 8 Ba and 4 Sr, and corners with 6 Ba (Ba–S–Ba 177 to 178°). Through its 6 S, Sr shares edges with 10 Ba and 2 Sr, and corners with 6 Ba.", "The relaxed crystal is itself among the listed phases, one from Alexandria.", "No moments survive from a start with parallel spins.", "The band gap is indirect, from Γ to the zone-boundary point k = (0, 1, 0.5). The least direct gap lies at Γ. Here k is in the reciprocal axes of the conventional cell."]}, "run_times": {"relaxation_and_ground_state": ["The learned potential PET-MAD, first guess at the structure, which DFT may not use (8 atoms): 14 s on 4 vCPUs (AMD EPYC).", "r²SCAN+rVV10 single point, 2 runs (8 atoms): 9 s (45 k-points, spin-polarised) and 12 s (144 k-points) on 4 vCPUs (AMD EPYC).", "r²SCAN+rVV10 relaxation (8 atoms, 45 k-points, 4 steps): 12 s on 4 vCPUs (AMD EPYC).", "r²SCAN+rVV10 single point with band energies, 2 runs (8 atoms, 45 k-points): 12 s (bands at 16 k-points) and 14 s (bands at 63 k-points) on 4 vCPUs (AMD EPYC).", "Together these used 4.9 vCPU-minutes."]}}